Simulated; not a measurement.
{"formula": "La4O4Se2S", "space_group": "Amm2", "property": "infrared spectrum", "method": {"name": "r²SCAN, from the harmonic vibrations at Γ and the Born charges", "program": "dft", "known_error": "In our tests of r²SCAN on 200 measured infrared and Raman lines of 41 crystals, half of the frequencies were within 1.6% and nine in ten within 7%, soft ones worst, but no intensity was compared with a measurement."}, "notes": ["By symmetry, the optical modes are 3A2, seen in Raman spectra alone; and 10A1 + 10B1 + 7B2, seen in both Raman and infrared spectra.", "Only a few kinds of bond are examined in naming a mode's motion, so it may also stretch others.", "The lines are at their harmonic, transverse frequencies. Stability away from Γ wasn't calculated. Intensities are areas, averaged over directions and for a mole of the formula as it's written. A relative one has the largest as 100, and is null where symmetry forbids the line. Brackets give the direction of the field that is absorbed. Only the main shares of the kinetic energy are given.", "The remaining notes are on the crystal's structure and ground state.", "The gap in r²SCAN is typically 20 to 30% too narrow, by our tests."], "values": {"infrared_active_lines": 27, "strongest_line_cm-1": 290, "its_intensity_km_per_mol": 2435, "total_intensity_km_per_mol": 9121, "highest_polar_longitudinal_frequency_cm-1": 516, "lines": [{"frequency_cm-1": 46, "symmetry": "B1 (∥ a)", "relative_intensity": 5, "raman_active": true, "kinetic_energy": "Se 67%, La 21%"}, {"frequency_cm-1": 85, "symmetry": "B2 (∥ b)", "relative_intensity": 0, "raman_active": true, "kinetic_energy": "La 55%, Se 30%"}, {"frequency_cm-1": 94, "symmetry": "B1 (∥ a)", "relative_intensity": 0, "raman_active": true, "kinetic_energy": "La 86%"}, {"frequency_cm-1": 96, "symmetry": "A1 (∥ c)", "relative_intensity": 0, "raman_active": true, "kinetic_energy": "La 80%"}, {"frequency_cm-1": 96, "symmetry": "A2", "relative_intensity": null, "raman_active": true, "kinetic_energy": "La 83%, Se 16%"}, {"frequency_cm-1": 115, "symmetry": "B2 (∥ b)", "relative_intensity": 19, "raman_active": true, "kinetic_energy": "S 59%, Se 20%, La 20%"}, {"frequency_cm-1": 120, "symmetry": "B1 (∥ a)", "relative_intensity": 8, "raman_active": true, "kinetic_energy": "La 53%, Se 28%, S 18%"}, {"frequency_cm-1": 123, "symmetry": "B2 (∥ b)", "relative_intensity": 0, "raman_active": true, "kinetic_energy": "La 61%, S 22%, Se 17%"}, {"frequency_cm-1": 125, "symmetry": "A1 (∥ c)", "relative_intensity": 10, "raman_active": true, "kinetic_energy": "Se 67%, La 33%"}, {"frequency_cm-1": 127, "symmetry": "B2 (∥ b)", "relative_intensity": 0, "raman_active": true, "kinetic_energy": "La 85%"}, {"frequency_cm-1": 133, "symmetry": "B1 (∥ a)", "relative_intensity": 6, "raman_active": true, "kinetic_energy": "La 59%, Se 21%, S 20%"}, {"frequency_cm-1": 142, "symmetry": "A2", "relative_intensity": null, "raman_active": true, "kinetic_energy": "Se 84%, La 16%"}, {"frequency_cm-1": 160, "symmetry": "B1 (∥ a)", "relative_intensity": 24, "raman_active": true, "kinetic_energy": "S 45%, Se 37%, La 16%"}, {"frequency_cm-1": 170, "symmetry": "A1 (∥ c)", "relative_intensity": 15, "raman_active": true, "kinetic_energy": "S 84%"}, {"frequency_cm-1": 184, "symmetry": "A1 (∥ c)", "relative_intensity": 0, "raman_active": true, "kinetic_energy": "La 92%"}, {"frequency_cm-1": 187, "symmetry": "B1 (∥ a)", "relative_intensity": 0, "raman_active": true, "kinetic_energy": "La 78%, Se 16%"}, {"frequency_cm-1": 198, "symmetry": "A1 (∥ c)", "relative_intensity": 0, "raman_active": true, "kinetic_energy": "La 97%"}, {"frequency_cm-1": 212, "symmetry": "A1 (∥ c)", "relative_intensity": 0, "raman_active": true, "kinetic_energy": "Se 96%", "motion": "stretches Se–Se"}, {"frequency_cm-1": 280, "symmetry": "B1 (∥ a)", "relative_intensity": 79, "raman_active": true, "kinetic_energy": "O 88%", "motion": "stretches La–O"}, {"frequency_cm-1": 290, "symmetry": "B2 (∥ b)", "relative_intensity": 100, "raman_active": true, "kinetic_energy": "O 92%", "motion": "stretches La–O"}, {"frequency_cm-1": 298, "symmetry": "A1 (∥ c)", "relative_intensity": 0, "raman_active": true, "kinetic_energy": "O 99%", "motion": "stretches La–O"}, {"frequency_cm-1": 313, "symmetry": "A1 (∥ c)", "relative_intensity": 5, "raman_active": true, "kinetic_energy": "O 93%", "motion": "stretches La–O"}, {"frequency_cm-1": 319, "symmetry": "B1 (∥ a)", "relative_intensity": 27, "raman_active": true, "kinetic_energy": "O 95%", "motion": "stretches La–O"}, {"frequency_cm-1": 343, "symmetry": "A2", "relative_intensity": null, "raman_active": true, "kinetic_energy": "O 99%", "motion": "stretches La–O"}, {"frequency_cm-1": 346, "symmetry": "B2 (∥ b)", "relative_intensity": 4, "raman_active": true, "kinetic_energy": "O 98%", "motion": "stretches La–O"}, {"frequency_cm-1": 405, "symmetry": "B1 (∥ a)", "relative_intensity": 1, "raman_active": true, "kinetic_energy": "O 100%", "motion": "stretches La–O"}, {"frequency_cm-1": 418, "symmetry": "B2 (∥ b)", "relative_intensity": 2, "raman_active": true, "kinetic_energy": "O 99%", "motion": "stretches La–O"}, {"frequency_cm-1": 422, "symmetry": "A1 (∥ c)", "relative_intensity": 68, "raman_active": true, "kinetic_energy": "O 91%", "motion": "stretches La–O"}, {"frequency_cm-1": 451, "symmetry": "B1 (∥ a)", "relative_intensity": 0, "raman_active": true, "kinetic_energy": "O 96%", "motion": "stretches La–O"}, {"frequency_cm-1": 477, "symmetry": "A1 (∥ c)", "relative_intensity": 0, "raman_active": true, "kinetic_energy": "O 96%", "motion": "stretches La–O"}]}, "structure": {"cell": {"a": 8.497, "b": 4.082, "c": 13.141}, "sites": [["La", "2a", 0, 0, 0], ["La", "2b", 0.5, 0, 0.0249], ["La", "4c", 0.2326, 0, 0.6913], ["O", "2a", 0, 0, 0.5889], ["O", "2b", 0.5, 0, 0.6232], ["O", "4c", 0.2415, 0, 0.0948], ["Se", "4c", 0.3543, 0, 0.3633], ["S", "2a", 0, 0, 0.3149]], "relaxed_in": "r²SCAN", "starting_structure": "a calculated one, made by putting other elements into a structure from the Materials Project or the Crystallography Open Database and relaxing it with the learned potential PET-OMat"}, "ground_state": {"method": "r²SCAN", "program": "dft", "energy_above_hull_meV_per_atom": 2, "magnetic_order": "none"}, "notes_on_the_results": {"notes": ["The Born charges, as means over directions and each element's atoms, are 4.21 for La, −2.91 for O, −0.91 for Se and −3.36 for S. A line's dipole needn't follow from the mean Born charges, since their principal values run from −1.73 to 0.55 for Se and from −5.39 to −2.18 for S."]}, "run_times": {"this_property": ["r²SCAN DFPT Γ-point phonons, permittivity and Born charges with their ground state (11 atoms, 80 k-points, further k-points of its own for the field's response): 61 s on 16 vCPUs (AMD EPYC)."]}}